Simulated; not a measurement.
{"formula": "HfRh3Si2", "space_group": "C2/m", "property": "Bader charges", "method": {"name": "r²SCAN, with Bader's analysis of the density", "program": "our DFT code", "known_error": "In our tests on over 100 crystals, our DFT code's and VASP's mean charges of an element differed by 0.01 e in the median, and by about 0.3 e at most, in perchlorates, where our DFT code's match a calculation with all the electrons."}, "notes": ["Sites are numbered by element in the order of the structure's list, and are given only where an element's atoms differ by 0.05 e or more.", "A Bader charge is not an oxidation state: in a salt it's usually smaller, and in an alloy it also counts how the atoms share the space.", "Our own script averages the atoms' charges, and gives any maximum of the density on a bond between two like atoms of a non-metal or metalloid to those atoms.", "Electrons between the atoms, as in an electride, count as an atom's unless the density has a maximum there.", "The values leave out spin–orbit coupling."], "structure": {"cell": {"a": 15.662, "b": 3.826, "c": 9.487, "beta": 108.89}, "sites": [["Hf", "2a", 0, 0, 0], ["Hf", "4i", 0.1571, 0, 0.6874], ["Rh", "2d", 0, 0.5, 0.5], ["Rh", "4i", 0.0372, 0, 0.3232], ["Rh", "4i", 0.2193, 0, 0.3893], ["Rh", "4i", 0.3206, 0, 0.0436], ["Rh", "4i", 0.3842, 0, 0.8087], ["Si", "4i", 0.1955, 0, 0.129], ["Si", "4i", 0.3632, 0, 0.5511], ["Si", "4i", 0.458, 0, 0.2201]], "relaxed_in": "r²SCAN", "starting_structure": "a calculated one from the Alexandria database"}, "values": {"mean_charges_e": {"Hf": 1.86, "Rh": -1.09, "Si": 0.7}, "charges_of_unlike_sites_e": {"Rh1": -0.99, "Rh2": -1.07, "Rh3": -1.11, "Rh4": -1.26, "Rh5": -0.97, "Si1": 0.53, "Si2": 0.78, "Si3": 0.8}, "mean_basin_volumes_Å3": {"Hf": 13.8, "Rh": 17.8, "Si": 11.2}}, "ground_state": {"method": "r²SCAN", "program": "our DFT code", "energy_above_hull_meV_per_atom": 75, "magnetic_order": "none"}, "run_times": {"this_property": ["Our DFT code, r²SCAN single point with Bader charges (18 atoms, 392 k-points): 59 s on 16 vCPUs (Intel Xeon)."]}}